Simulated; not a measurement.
{"series": "recombinative desorption, as the face changes (reaction: Cl* + H* → HCl(g); crystal: Ge; cover of the other sites: none; site's atoms: Ge and Sn)", "what_changes": "the face", "about": "These values are gathered from the members' own records, and the series may have further members that aren't given here. A pair of members is compared in the methods that have both. The methods disagree on it if two put it in opposite orders, each by more than any stated margin, and it's otherwise too close to tell if one is within that margin. Signs are counted likewise. A percentage is null where the mean size is within the margin. Agreement between methods doesn't show that they're right.", "quantities": [{"quantity": "the barrier from the lowest earlier minimum on the surface to the saddle, in eV", "methods_and_checks": ["Plane-wave PAW DFT on slabs in the DFT code, with no zero-point terms. A learned potential proposed the structures, r²SCAN+rVV10 converged them, and any other method is a single point on those. This sort of step missed our check against measurements. Against 6 measured barriers to the desorption of H₂ from Si, Ge and diamond, and of HCl and HBr from Ge, with zero-point terms added and the lowest of our mechanisms for each, r²SCAN+rVV10 was off by 0.33 eV on average (15% of their mean size), and too high in 4. On the same structures the error was 0.34 eV (15%) in HSE06-D3(BJ), 0.43 eV (19%) in rev-vdW-DF2, 0.49 eV (21%) in RPBE. Of 8 differences over 0.3 eV between those cases, r²SCAN+rVV10 had the right sign in 8, and was off by 0.63 eV (39%) on average. Most of the references rest on desorption peaks with an assumed prefactor, and are uncertain by about 15%. The largest misses, on diamond, are each for one mechanism. RPBE has no dispersion term, so can put a state that dispersion binds, as it does a large adsorbed molecule, far too high. The methods' agreement is therefore also counted without it."], "members": [{"member": "(001)-2×1, at the two atoms of one dimer (Ge–Cl and Sn–H)", "r²SCAN+rVV10": 1.44, "HSE06-D3(BJ)": 1.53, "rev-vdW-DF2": 1.23, "RPBE": 1.28}, {"member": "(111)-2×2 with adatoms, at an adatom and the nearest rest atom (Ge–Cl and Sn–H)", "r²SCAN+rVV10": 1.07, "HSE06-D3(BJ)": 1.18, "rev-vdW-DF2": 0.82, "RPBE": 0.97}], "agreement": {"margin": 0.03, "all methods but RPBE": {"on_each_member's_sign": {"agree": 2, "disagree": 0}, "on_each_pair's_order": {"agree": 1, "disagree": 0}}, "all methods": {"on_each_member's_sign": {"agree": 2, "disagree": 0}, "on_each_pair's_order": {"agree": 1, "disagree": 0}}, "HSE06-D3(BJ) against r²SCAN+rVV10": {"on_each_member's_sign": {"agree": 2, "disagree": 0}, "on_each_pair's_order": {"agree": 1, "disagree": 0}, "mean_difference": 0.1, "mean_absolute_difference_as_percent_of_the_mean_size": 8.0, "mean_absolute_difference_in_changes_between_members_as_percent_of_their_mean_size": 5.4}, "rev-vdW-DF2 against r²SCAN+rVV10": {"on_each_member's_sign": {"agree": 2, "disagree": 0}, "on_each_pair's_order": {"agree": 1, "disagree": 0}, "mean_difference": -0.23, "mean_absolute_difference_as_percent_of_the_mean_size": 18.3, "mean_absolute_difference_in_changes_between_members_as_percent_of_their_mean_size": 10.8}, "RPBE against r²SCAN+rVV10": {"on_each_member's_sign": {"agree": 2, "disagree": 0}, "on_each_pair's_order": {"agree": 1, "disagree": 0}, "mean_difference": -0.13, "mean_absolute_difference_as_percent_of_the_mean_size": 10.4, "mean_absolute_difference_in_changes_between_members_as_percent_of_their_mean_size": 16.2}}}, {"quantity": "the largest rise on the whole way from the reactants to the products, any desorption included, in eV", "methods_and_checks": ["Plane-wave PAW DFT on slabs in the DFT code, with no zero-point terms. A learned potential proposed the structures, r²SCAN+rVV10 converged them, and any other method is a single point on those. This sort of step missed our check against measurements. Against 6 measured barriers to the desorption of H₂ from Si, Ge and diamond, and of HCl and HBr from Ge, with zero-point terms added and the lowest of our mechanisms for each, r²SCAN+rVV10 was off by 0.33 eV on average (15% of their mean size), and too high in 4. On the same structures the error was 0.34 eV (15%) in HSE06-D3(BJ), 0.43 eV (19%) in rev-vdW-DF2, 0.49 eV (21%) in RPBE. Of 8 differences over 0.3 eV between those cases, r²SCAN+rVV10 had the right sign in 8, and was off by 0.63 eV (39%) on average. Most of the references rest on desorption peaks with an assumed prefactor, and are uncertain by about 15%. The largest misses, on diamond, are each for one mechanism. RPBE has no dispersion term, so can put a state that dispersion binds, as it does a large adsorbed molecule, far too high. The methods' agreement is therefore also counted without it."], "members": [{"member": "(001)-2×1, at the two atoms of one dimer (Ge–Cl and Sn–H)", "r²SCAN+rVV10": 1.56, "HSE06-D3(BJ)": 1.53, "rev-vdW-DF2": 1.23, "RPBE": 1.28}, {"member": "(111)-2×2 with adatoms, at an adatom and the nearest rest atom (Ge–Cl and Sn–H)", "r²SCAN+rVV10": 1.07, "HSE06-D3(BJ)": 1.18, "rev-vdW-DF2": 0.82, "RPBE": 0.97}], "agreement": {"margin": 0.03, "all methods but RPBE": {"on_each_member's_sign": {"agree": 2, "disagree": 0}, "on_each_pair's_order": {"agree": 1, "disagree": 0}}, "all methods": {"on_each_member's_sign": {"agree": 2, "disagree": 0}, "on_each_pair's_order": {"agree": 1, "disagree": 0}}, "HSE06-D3(BJ) against r²SCAN+rVV10": {"on_each_member's_sign": {"agree": 2, "disagree": 0}, "on_each_pair's_order": {"agree": 1, "disagree": 0}, "mean_difference": 0.04, "mean_absolute_difference_as_percent_of_the_mean_size": 5.3, "mean_absolute_difference_in_changes_between_members_as_percent_of_their_mean_size": 28.6}, "rev-vdW-DF2 against r²SCAN+rVV10": {"on_each_member's_sign": {"agree": 2, "disagree": 0}, "on_each_pair's_order": {"agree": 1, "disagree": 0}, "mean_difference": -0.29, "mean_absolute_difference_as_percent_of_the_mean_size": 22.1, "mean_absolute_difference_in_changes_between_members_as_percent_of_their_mean_size": 16.3}, "RPBE against r²SCAN+rVV10": {"on_each_member's_sign": {"agree": 2, "disagree": 0}, "on_each_pair's_order": {"agree": 1, "disagree": 0}, "mean_difference": -0.19, "mean_absolute_difference_as_percent_of_the_mean_size": 14.4, "mean_absolute_difference_in_changes_between_members_as_percent_of_their_mean_size": 36.7}}}, {"quantity": "the reaction energy, in eV", "methods_and_checks": ["Plane-wave PAW DFT on slabs in the DFT code, with no zero-point terms. A learned potential proposed the structures, r²SCAN+rVV10 converged them, and any other method is a single point on those. This sort of step missed our check against measurements. Against 6 measured barriers to the desorption of H₂ from Si, Ge and diamond, and of HCl and HBr from Ge, with zero-point terms added and the lowest of our mechanisms for each, r²SCAN+rVV10 was off by 0.33 eV on average (15% of their mean size), and too high in 4. On the same structures the error was 0.34 eV (15%) in HSE06-D3(BJ), 0.43 eV (19%) in rev-vdW-DF2, 0.49 eV (21%) in RPBE. Of 8 differences over 0.3 eV between those cases, r²SCAN+rVV10 had the right sign in 8, and was off by 0.63 eV (39%) on average. Most of the references rest on desorption peaks with an assumed prefactor, and are uncertain by about 15%. The largest misses, on diamond, are each for one mechanism. RPBE has no dispersion term, so can put a state that dispersion binds, as it does a large adsorbed molecule, far too high. The methods' agreement is therefore also counted without it."], "members": [{"member": "(001)-2×1, at the two atoms of one dimer (Ge–Cl and Sn–H)", "r²SCAN+rVV10": 1.56, "HSE06-D3(BJ)": 1.53, "rev-vdW-DF2": 1.22, "RPBE": 0.91}, {"member": "(111)-2×2 with adatoms, at an adatom and the nearest rest atom (Ge–Cl and Sn–H)", "r²SCAN+rVV10": 1.04, "HSE06-D3(BJ)": 1.09, "rev-vdW-DF2": 0.73, "RPBE": 0.55}], "agreement": {"margin": 0.03, "all methods but RPBE": {"on_each_member's_sign": {"agree": 2, "disagree": 0}, "on_each_pair's_order": {"agree": 1, "disagree": 0}}, "all methods": {"on_each_member's_sign": {"agree": 2, "disagree": 0}, "on_each_pair's_order": {"agree": 1, "disagree": 0}}, "HSE06-D3(BJ) against r²SCAN+rVV10": {"on_each_member's_sign": {"agree": 2, "disagree": 0}, "on_each_pair's_order": {"agree": 1, "disagree": 0}, "mean_difference": 0.01, "mean_absolute_difference_as_percent_of_the_mean_size": 3.1, "mean_absolute_difference_in_changes_between_members_as_percent_of_their_mean_size": 15.4}, "rev-vdW-DF2 against r²SCAN+rVV10": {"on_each_member's_sign": {"agree": 2, "disagree": 0}, "on_each_pair's_order": {"agree": 1, "disagree": 0}, "mean_difference": -0.325, "mean_absolute_difference_as_percent_of_the_mean_size": 25.0, "mean_absolute_difference_in_changes_between_members_as_percent_of_their_mean_size": 5.8}, "RPBE against r²SCAN+rVV10": {"on_each_member's_sign": {"agree": 2, "disagree": 0}, "on_each_pair's_order": {"agree": 1, "disagree": 0}, "mean_difference": -0.57, "mean_absolute_difference_as_percent_of_the_mean_size": 43.8, "mean_absolute_difference_in_changes_between_members_as_percent_of_their_mean_size": 30.8}}}]}